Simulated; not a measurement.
{"formula": "Na2CdSnS4", "space_group": "I-4", "property": "relaxed structure and ground state", "method": {"name": "vdW-DF2", "program": "VASP 6.6.1", "in_general": "The crystal is relaxed with density functional theory in VASP, a plane-wave PAW code, using vdW-DF2, a nonlocal van der Waals functional, with spin. DFT starts from a learned potential's guess (PET-MAD or PET-OMat) where that lies near the starting structure, and from the starting structure too where the guess goes far. A few collinear magnetic orders are tried wherever a moment survives, and the relaxation keeps the starting symmetry unless such an order lowers it. All this is at 0 K, for perfectly ordered crystals, without zero-point energy, spin–orbit coupling or a Hubbard U. VASP gives the energies, forces and stresses, and our own optimiser moves the atoms and the cell, with the stress corrected for the finite cutoff."}, "values": {"volume_Å3_per_atom": 28.68, "density_g_per_cm3": 2.93, "formation_energy_eV_per_atom": -0.91, "band_gap_eV": 1.53, "least_direct_gap_eV": 1.53, "magnetic_order": "none"}, "structure": {"cell": {"a": 6.401, "c": 11.2}, "sites": [["Na", "2a", 0, 0, 0], ["Na", "2c", 0, 0.5, 0.25], ["Cd", "2b", 0, 0, 0.5], ["Sn", "2d", 0, 0.5, 0.75], ["S", "8g", 0.2204, 0.2641, 0.628]], "relaxed_in": "vdW-DF2", "starting_structure": "a calculated one from the Materials Project", "before_relaxation": {"space_group": "C2", "cell": {"a": 9.004, "b": 10.498, "c": 6.467, "beta": 133.8}, "sites": [["Na", "2a", 0, 0, 0], ["Na", "2b", 0, 0.2537, 0.5], ["Cd", "2a", 0, 0.4873, 0], ["Sn", "2b", 0, 0.7374, 0.5], ["S", "4c", 0.2115, 0.6117, 0.4719], ["S", "4c", 0.2296, 0.8597, 0.9403]]}}, "notes_on_the_results": {"notes": ["Relaxed Na₂CdSnS₄: space group I-4, 8 atoms in the primitive cell, 28.68 Å³ per atom, 2.93 g/cm³", "The crystal began in space group C2 with 8 atoms in the primitive cell, and ended within 0.03 Å of this higher symmetry.", "Neighbours: Na1 has 4 S at 2.75 Å [NaS₄ tetrahedron, angles 106 to 117°]. Na2 has 4 S at 2.82 Å [NaS₄ tetrahedron, angles 104 to 122°]. Cd has 4 S at 2.63 Å [CdS₄ tetrahedron, angles 107 to 114°]. Sn has 4 S at 2.48 Å [SnS₄ tetrahedron]. S has 1 Sn at 2.48 Å, 1 Cd at 2.63 Å and 2 Na at 2.75 and 2.82 Å.", "DFT ends in this structure both from the starting structure and from a learned potential's guess.", "Formation energy: −0.910 eV per atom, from bcc Na (space group Im-3m), hcp Cd (space group P6_3/mmc), grey Sn (space group Fd-3m) and orthorhombic S₈ (space group Fddd).", "Magnetism: no moments survive from a start with parallel spins.", "Band gap (vdW-DF2): 1.53 eV, direct, at Γ."]}, "run_times": {"this_calculation": ["VASP, vdW-DF2 single point, 2 runs (8 atoms, 3×3×3 k-mesh, spin-polarised, light settings): 34 to 44 s each on 16 vCPUs.", "The learned potential PET-OMat, finite-difference Hessian to precondition DFT's relaxation, 5 runs (8 atoms): 9 to 11 s each on 4 vCPUs (AMD EPYC), summing to 51 s.", "VASP, vdW-DF2 relaxation, 5 runs (8 atoms): from 74 s (16 k-points, 3 steps) to 2.8 min (96 k-points, 3 steps) on 16 vCPUs (AMD EPYC), summing to 11 min.", "VASP, vdW-DF2 single point with band energies (8 atoms, 36 k-points, bands at 114 k-points): 88 s on 16 vCPUs (Intel Xeon).", "Together these used 3.7 vCPU-hours."]}}